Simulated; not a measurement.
{"formula": "LuOs2Al10", "space_group": "Cmcm", "property": "electric field gradients and quadrupole couplings", "method": {"name": "r²SCAN", "program": "dft", "known_error": "These runs use's own PAW data, which differ from the ground state's."}, "notes": ["The gradients are for atoms at rest. Vzz is the tensor's principal value of largest size. A coupling is the size of eQVzz/h, for the isotope's tabulated quadrupole moment Q (Stone, IAEA, INDC(NDS)-0833, 2021). A site's number counts its element's sites in the structure's order.", "Spin–orbit coupling is left out, which can move the gradients at and beside Lu and Os. In our tests it moved some heavy elements' by next to nothing, and Bi's in Bi₂Se₃ by over half.", "We haven't compared a gradient at Os with measurement, so the known error doesn't cover it."], "caution": "Some of these results are doubtful; see the notes after them.", "values": {"sites": {"Lu": {"Vzz_1e21_V_per_m2": -4.82, "asymmetry": 0.86, "isotope": "175Lu", "quadrupole_coupling_size_MHz": 407, "highest_NQR_line_MHz": 80.3}, "Os": {"Vzz_1e21_V_per_m2": -4.97, "asymmetry": 0.7, "Vzz_axis": "at 80° to its shortest bond (to Al)", "isotope": "189Os", "quadrupole_coupling_size_MHz": 103, "highest_NQR_line_MHz": 55.7}, "Al1": {"Vzz_1e21_V_per_m2": -4.79, "asymmetry": 0.01, "isotope": "27Al", "quadrupole_coupling_size_MHz": 17.0, "highest_NQR_line_MHz": 5.1}, "Al2": {"Vzz_1e21_V_per_m2": 2.55, "asymmetry": 0.33, "isotope": "27Al", "quadrupole_coupling_size_MHz": 9.05, "highest_NQR_line_MHz": 2.66}, "Al3": {"Vzz_1e21_V_per_m2": 3.45, "asymmetry": 0.13, "isotope": "27Al", "quadrupole_coupling_size_MHz": 12.2, "highest_NQR_line_MHz": 3.66}, "Al4": {"Vzz_1e21_V_per_m2": 0.55, "asymmetry": 0.02, "isotope": "27Al", "quadrupole_coupling_size_MHz": 1.94, "highest_NQR_line_MHz": 0.583}, "Al5": {"Vzz_1e21_V_per_m2": 3.49, "asymmetry": 0.62, "isotope": "27Al", "quadrupole_coupling_size_MHz": 12.4, "highest_NQR_line_MHz": 3.49}}}, "structure": {"cell": {"a": 9.037, "b": 10.16, "c": 9.056}, "sites": [["Lu", "4c", 0, 0.1303, 0.25], ["Os", "8d", 0.25, 0.25, 0], ["Al", "8e", 0.2238, 0, 0], ["Al", "8f", 0, 0.1551, 0.6003], ["Al", "8f", 0, 0.3764, 0.0483], ["Al", "8g", 0.1509, 0.6316, 0.25], ["Al", "8g", 0.2205, 0.3653, 0.25]], "relaxed_in": "r²SCAN", "starting_structure": "a measured one from the Crystallography Open Database"}, "ground_state": {"method": "r²SCAN", "program": "dft", "energy_above_hull_meV_per_atom": 0, "magnetic_order": "none"}, "notes_on_the_results": {"notes": ["By Löwdin's projections in the DFT code, Os's d orbitals hold 7.40 electrons, and dxy + dx²−y² − (dxz + dyz)/2 − dz² is +0.02, with z along the axis of Vzz. These counts move charge from anions to cations, so they compare only between sites with like neighbours, and to about 0.03 electron. A positive imbalance makes Vzz more positive, but uneven p orbitals, which aren't counted, often outweigh it.", "At Lu, Al1, Al2, Al3, Al4 and Al5, a coarser mesh of k-points may change the gradient by up to a quarter, or by 0.04 × 10²¹ V/m² where it is small.", "Where the asymmetry is near 1, Vzz's sign and axis say little."]}, "run_times": {"this_property": ["r²SCAN single point with electric field gradients (26 atoms, 256 k-points): 1.8 min on 4 vCPUs (Intel Xeon).", "r²SCAN single point with electric field gradients on a coarser k-mesh as a check (26 atoms, 128 k-points): 79 s on 4 vCPUs (Intel Xeon).", "r²SCAN single point (26 atoms, 240 k-points): 29 s on 16 vCPUs (AMD EPYC).", "Together these used 20 vCPU-minutes."]}}